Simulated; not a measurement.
{"material": "amorphous Ge₄₀Zr₄₀Hf₂₀ oxide", "nominal_atomic_percent": {"Ge": 13.33, "Hf": 6.67, "O": 66.67, "Zr": 13.33}, "how_its_cells_were_made": "The learned potential PET-MAD-S 1.6 cooled 6 melts of about 98 atoms (starting temperature 3500 to 4100 K) at 77 to 91 K/ps, with its pressure corrected to DFT's, to 45% of their starting temperature, and then to 300 K in a few ps. VASP, in r²SCAN+rVV10 without spin, then relaxed each glass's atoms and volume at 0 K. Springs kept the hot anions from pairing. So fast a quench leaves more disorder than a real glass has, and the composition may really crystallise or unmix.", "cell": "Number 5 of 6. One cell's values scatter about the glass's.", "atoms_in_the_cell": {"Ge": 13, "Hf": 7, "O": 66, "Zr": 13}, "structure": {"method": "A learned potential's quench, last relaxed in r²SCAN+rVV10 by our DFT code.", "cubic_cell_side_angstrom": 10.934, "positions_angstrom": {"Ge": [[8.69, 3.53, 10.66], [10.82, 7.62, 4.44], [0.71, 8.1, 7.68], [7.03, 1.16, 3.69], [7.45, 4.5, 8.07], [4.13, 1.78, 3.81], [5.1, 9.99, 6.53], [5.22, 6.02, 4.56], [0.34, 4.4, 4.61], [2.47, 3.25, 6.23], [7.39, 5.64, 1.48], [3.92, 7.28, 7.38], [8.71, 7.15, 7.03]], "Hf": [[2.08, 6.32, 10.21], [4.34, 4.13, 9.12], [1.27, 0.89, 2.07], [10.35, 5.49, 2.15], [1.83, 0.14, 7.46], [3.16, 4.21, 2.04], [10.07, 2.23, 7.41]], "O": [[2.09, 4.28, 9.85], [5.82, 5.06, 8.1], [5.84, 7.33, 3.52], [9.01, 0.66, 8.66], [0.91, 9.9, 3.06], [10.86, 1.09, 0.45], [3.47, 10.61, 6.14], [1.53, 7.87, 4.87], [10.4, 7.6, 6.54], [0.69, 1.3, 8.89], [1.85, 2.72, 1.34], [7.63, 8.83, 2.26], [2.94, 0.57, 3.4], [6.05, 0.1, 10.19], [9.54, 8.83, 4.43], [8.68, 7.62, 8.67], [2.09, 10.41, 0.81], [5.03, 8.59, 7.66], [3.57, 6.18, 8.71], [7.38, 3.93, 1.07], [7.89, 2.86, 7.56], [8.64, 9.52, 10.57], [6.02, 6.41, 0.86], [10.01, 3.88, 3.41], [8.86, 6.38, 0.8], [2.87, 8.12, 10.88], [4.09, 1.11, 0.54], [8.0, 10.77, 4.24], [8.08, 4.88, 9.66], [6.72, 0.83, 1.97], [10.09, 3.61, 5.88], [5.66, 2.63, 9.35], [7.83, 1.98, 10.62], [0.48, 6.48, 0.49], [4.67, 2.8, 2.5], [5.47, 9.41, 4.93], [3.18, 10.74, 8.84], [4.12, 6.51, 5.84], [10.19, 3.95, 0.66], [10.0, 3.19, 9.29], [4.41, 3.9, 0.25], [10.8, 1.31, 3.36], [0.39, 9.74, 8.26], [8.23, 5.68, 3.04], [0.47, 7.01, 9.01], [5.52, 1.14, 4.6], [1.58, 4.7, 5.86], [6.19, 0.15, 7.24], [5.22, 9.08, 0.84], [9.7, 0.77, 6.22], [1.32, 4.83, 3.05], [6.42, 4.91, 5.06], [8.46, 5.4, 6.88], [1.3, 1.99, 6.59], [10.26, 5.95, 4.61], [7.75, 2.66, 4.05], [3.06, 5.94, 1.04], [7.56, 7.76, 5.95], [2.4, 8.23, 7.32], [0.0, 7.43, 2.65], [0.05, 9.04, 10.92], [4.2, 5.52, 3.21], [3.23, 3.01, 4.66], [3.55, 3.21, 7.55], [1.02, 10.34, 5.66], [3.11, 8.47, 2.75]], "Zr": [[7.3, 8.76, 4.21], [7.05, 9.99, 0.81], [10.32, 10.76, 9.91], [3.84, 10.29, 10.65], [8.37, 4.36, 4.72], [9.71, 7.57, 10.38], [5.68, 2.26, 0.53], [2.52, 9.57, 4.44], [1.39, 8.55, 1.47], [10.22, 10.83, 4.58], [7.03, 1.16, 8.71], [4.48, 7.33, 1.76], [0.73, 2.85, 10.45]]}}, "density": {"method": "The volume that VASP's r²SCAN+rVV10 gave after the learned potential's quench.", "known_error": "It was 4% from the measured density (root mean square) in 45 oxide glasses and dense films.", "g_per_cm3": 5.63}, "thermal_conductivity": {"method": "Calculated by the harmonic theory of Allen and Feldman, in r²SCAN+rVV10 without spin, by our plane-wave PAW DFT code. That relaxed the cell's atoms again at its volume, to 0.003 eV/Å, and found its force constants by perturbation theory, at 500 eV and Γ. They were interpolated to 4×4×4 wavevectors, with the long-ranged forces of the Born charges. A mode's diffusivity sums its couplings to the others by the heat flux, and we gave that sum's delta function a Gaussian's standard deviation of 1.1 meV, which is four spacings of the lower half of the modes. The modes have Bose–Einstein statistics, and the structure is frozen at every temperature. Anharmonicity, the long free paths of sound waves, any electrons' heat and a film's interfaces are left out.", "known_error": "It usually reads low, and it failed its check on films. For about 55 bulk oxide glasses at room temperature, it gave a median 0.8 of the measured value, and 0.65 to 1.1 for eight in ten. About a quarter of those were measured as diffusivities, which we multiplied by our own heat capacities. For 19 oxide and nitride films the median was 0.8 too, but that range was 0.5 to 1.6, and it predicted the changes between one laboratory's films no better than assuming none. In–Zn and In–Ga–Zn oxides read 0.45 to 0.75, and no oxide of Hf or Zr could be checked. Other temperatures are nearly unchecked, and the cold values can be much lower still, as Si₃N₄'s was at 100 K.", "at_300_k_w_per_m_k": 0.794, "along_x_y_and_z_at_300_k_w_per_m_k": [0.809, 0.757, 0.816], "by_temperature_w_per_m_k": {"100 K": 0.415, "150 K": 0.564, "200 K": 0.667, "250 K": 0.741, "300 K": 0.794, "400 K": 0.862, "500 K": 0.9, "600 K": 0.924}}, "dielectric_response": {"method": "Perturbation theory in r²SCAN+rVV10 by our DFT code, on a shifted 2×2×2 mesh, with the ions' part from the harmonic modes at Γ. One soft mode can dominate that part in a cell.", "known_error": "These weren't themselves checked against measurements. In 356 oxide cells both constants were a median 2% above those of a method in VASP, whose static constant erred by about 25% against measured oxides. That one was 1.6 to 1.8 times too high for five of nine films with much La or Zr, and only 0.4 to 0.6 of the four highest measured constants, those of Nb₂O₅, SrTa₂O₆, LaLuO₃ and a bismuth borate.", "electronic_dielectric_constant": 3.86, "static_dielectric_constant": 14.2, "mean_born_charges_e": {"Ge": 3.67, "Hf": 5.03, "O": -2.24, "Zr": 5.0}}, "run_times": ["r²SCAN+rVV10 relaxation, perturbation theory with a field and Allen–Feldman sums in our DFT code (99 atoms): 598 s on 16 vCPUs (AMD EPYC)."]}